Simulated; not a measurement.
{"formula": "CuV6O15", "space_group": "P-1", "property": "band gap", "method": {"name": "HSE06, without phonons or spin–orbit coupling", "program": "dft", "known_error": "In our tests on 44 magnetic insulators of 3d metals, HSE06 missed the measured gap, mostly an edge of absorption, by 0.7 eV on average, and was usually too wide."}, "notes": ["Whether the gap is direct is left open, since the calculated cell is nearly 2 copies of a smaller one, whose bands it folds together.", "HSE06 can hold up moments and open a false gap in a compound that is really a metal, as many with one d electron or a mixed valence are.", "The remaining notes are on the crystal's structure and ground state.", "r²SCAN binds monovalent Cu in oxides too weakly against divalent Cu and the metal, by about 0.1 eV for each Cu atom in our test against measurement. So it makes Cu₂O unstable against CuO and Cu, though the real one is stable.", "r²SCAN+U can choose the wrong magnetic order, or give one to a crystal that really has none."], "caution": "The crystal's structure or ground state is in some doubt; see the notes after the results.", "structure": {"cell": {"a": 7.234, "b": 7.707, "c": 10.044, "alpha": 74.52, "beta": 90.55, "gamma": 76.72}, "sites": [["Cu", "2i", 0.3081, 0.0317, 0.6315], ["V", "2i", 0.056, 0.777, 0.1223], ["V", "2i", 0.1446, 0.4322, 0.4052], ["V", "2i", 0.1688, 0.326, 0.0957], ["V", "2i", 0.3324, 0.6649, 0.9126], ["V", "2i", 0.3603, 0.5867, 0.5923], ["V", "2i", 0.4406, 0.223, 0.8765], ["O", "1a", 0, 0, 0], ["O", "1d", 0.5, 0, 0], ["O", "2i", 0.0367, 0.8053, 0.2736], ["O", "2i", 0.0845, 0.6329, 0.95], ["O", "2i", 0.1183, 0.532, 0.5669], ["O", "2i", 0.1292, 0.4814, 0.2221], ["O", "2i", 0.1842, 0.2616, 0.917], ["O", "2i", 0.2196, 0.2096, 0.4623], ["O", "2i", 0.2289, 0.1307, 0.2045], ["O", "2i", 0.2925, 0.8666, 0.7995], ["O", "2i", 0.3279, 0.8086, 0.549], ["O", "2i", 0.318, 0.7357, 0.0901], ["O", "2i", 0.3684, 0.5205, 0.7735], ["O", "2i", 0.3752, 0.5018, 0.4214], ["O", "2i", 0.3981, 0.3826, 0.0408], ["O", "2i", 0.4277, 0.1863, 0.7246]], "relaxed_in": "r²SCAN+U (U = 1 eV on V)", "starting_structure": "a calculated one from the Materials Project"}, "values": {"band_gap_eV": 0.51, "gap_type": null, "least_direct_gap_eV": null, "sizes_of_the_largest_moments_within_atomic_spheres_μB": {"V": 0.67}}, "ground_state": {"method": "r²SCAN+U", "program": "dft", "energy_above_hull_meV_per_atom": 18, "band_gap_eV": 0.0, "magnetic_order": "ferrimagnetic", "kind_of_order_is_decided_in_this_method": false}, "notes_on_the_results": {"notes": ["The structure was relaxed as a metal's, since r²SCAN+U leaves it no gap.", "The remaining notes are on the crystal's structure and ground state.", "The crystal's relaxation moved far from the starting structure.", "The magnetic order is undecided, since the lowest states are too close to rank with confidence.", "In its magnetic order, a distortion shifts atoms by up to 0.04 Å, which is averaged out in the structure that is given.", "The crystal comes out as a metal with its U, which suits insulators: a U favours moments, and an order of charges or orbitals that would open a gap can be missed."]}, "run_times": {"this_property": ["HSE06 single point with band energies, 3 runs (44 atoms, 24 k-points, spin-polarised): from 3.1 min to 6.7 min (both of those: bands at 8 k-points) on 32 vCPUs, summing to 13 min.", "PBEsol+U single point, 2 runs (44 atoms, 6 k-points, spin-polarised): 22 to 35 s each on 4 vCPUs (Intel Xeon).", "PBEsol+U search for the lowest filling of the orbitals (44 atoms, 6 k-points, spin-polarised, light settings): 2.5 min on 4 vCPUs (Intel Xeon).", "Together these used 7.2 vCPU-hours."]}}